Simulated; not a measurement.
{"formula": "Ca2LaMn2O7", "space_group": "I4/mmm", "property": "magnetic ground state among collinear orders", "method": {"name": "r²SCAN+U (U = 1.7 eV on Mn)", "program": "dft", "known_error": "On oxides and halides with a U in our tests, it told rightly whether a magnet has a net moment or is an antiferromagnet in 158 of 184, missed measured ordered moments by 0.3 μB on average, and gave an order to 10 of 11 that really have none. Its competing phases and elements may have used any of our builds. Put on one zero, their energies agreed within 0.13 meV per atom in nine of ten, but about one magnetic run in fifty ended in another state."}, "notes": ["The moments are spins alone, and a site's is that within a sphere whose radius is about 0.4 of its atom's shortest bond.", "The polarisation is averaged over about 0.1 eV."], "caution": "Some of these results are doubtful; see the notes after them.", "values": {"magnetic_order": "ferromagnetic", "kind_of_order_is_decided_in_this_method": false, "net_moment_μB_per_formula_unit": 7.0, "magnetisation_T": 0.58, "site_moments_μB": {"Mn": 3.0}, "spin_polarisation_at_fermi_level_percent": 100, "whole_band_gap_of_the_insulating_spin_eV": 3.15, "list_of_orders": [{"order": "spins opposed in none of the Mn–Mn pairs at 3.83 Å, all at 3.96 Å and none at 6.31 Å", "energy_meV_per_magnetic_atom": -0.8}, {"order": "spins opposed in none of the Mn–Mn pairs at 3.83 Å, none at 3.96 Å and all at 6.31 Å", "energy_meV_per_magnetic_atom": -0.1}, {"order": "parallel spins", "energy_meV_per_magnetic_atom": 0}, {"order": "spins opposed in none of the Mn–Mn pairs at 3.83 Å, all at 3.96 Å and all at 6.31 Å", "energy_meV_per_magnetic_atom": 1.4}, {"order": "spins opposed in all of the Mn–Mn pairs at 3.83 Å, all at 3.96 Å and half at 6.31 Å", "energy_meV_per_magnetic_atom": 317}]}, "structure": {"cell": {"a": 3.83, "c": 19.325}, "sites": [["Ca", "4e", 0, 0, 0.1851], ["La", "2a", 0, 0, 0], ["Mn", "4e", 0, 0, 0.3975], ["O", "2b", 0, 0, 0.5], ["O", "4e", 0, 0, 0.3007], ["O", "8g", 0, 0.5, 0.097]], "relaxed_in": "r²SCAN+U (U = 1.7 eV on Mn)", "starting_structure": "a calculated one from the Alexandria database"}, "ground_state": {"method": "r²SCAN+U", "program": "dft", "energy_above_hull_meV_per_atom": 13}, "notes_on_the_results": {"notes": ["By their coarse meshes of k-points, the list's energies can be several meV off.", "Another structure of this formula, one from OQMD in space group Cmcm, lies 10 meV per atom below the crystal.", "The magnetic order is undecided, since the lowest states are too close to rank with confidence. One of them has opposed spins and no net moment, and the values are for another. The pairs that O bridges at over 140° are Mn–O–Mn at 3.83 Å (174°) and 3.96 Å (180°).", "This is the lowest state found from ten collinear starts. The list's distances and energies, per Mn, are from rougher runs with fewer k-points, on the structure relaxed from parallel spins. With the two compared states relaxed and with the full k-points, the best other state lies 2.3 meV per Mn higher. The list leaves out further states, from +84 up.", "The Mn ions lie on a symmetry axis and, by a rough count from the net moment, may have their d level partly filled, and no run started from a Jahn–Teller distortion that alternates from ion to ion. So r²SCAN+U could have missed a gap that needs such a distortion, or an order of the orbitals or charges.", "The electrons with a U may settle in several states, and this is the lowest that a search found in this cell.", "It is a half-metal, with its gap in the minority spin.", "The crystal comes out as a metal with its U, which suits insulators: a U favours moments, and an order of charges or orbitals that would open a gap can be missed."]}}